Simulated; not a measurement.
{"formula": "Ca5PtAg2", "space_group": "Pbam", "property": "orbital make-up of the electronic states", "method": {"name": "r²SCAN, with Löwdin's projections of the states", "program": "our DFT code", "known_error": "In our tests on 61 crystals, our DFT code and VASP agreed within 0.05 eV on a centre and 1 point on a share nine times in ten, but another choice of orbitals often changes a share by 10 to 60% of itself, and typically moves a centre by 0.1 eV, or by 0.3 for an early metal's d and 0.7 for a metal's p."}, "notes": ["Our DFT code projects the states on free atoms' orbitals, made orthogonal by Löwdin's method, and our own script averages over energy, so counts and shares are approximate.", "A shell's centre is the mean energy of the middle 80% of its filled states, over all its element's atoms, and its marks are the means around their 10% and 90% points. Its count includes its share of the bonds, so a formally empty shell has one too.", "Energies are from the Fermi level, and states are counted down to −12 eV. A shell may have gaps between its marks, so its centre is a mean and needn't be a level. Weight in a distant band can pull a mark far out, and the centre too.", "Densities of states are of both spins, and are converged to about 5%, except beside narrow peaks and in dips. Those at the Fermi level are averaged over about 0.1 eV, so beside a steep edge they take in its tail.", "The empty d shell of Ca is projected on for the shares, and not for the counts.", "The d shell of Ca is wide enough to take in part of the neighbours' states, so its weight at the Fermi level can be too high.", "These states are calculated without spin–orbit coupling, which would split Pt 5d."], "caution": "Some of these results are doubtful; see the notes after them.", "values": {"filled_shells": {"Pt 5d": {"electrons_per_atom": 9.6, "centre_eV": -3.18, "lower_mark_eV": -3.5, "upper_mark_eV": -2.9}, "Ag 4d": {"electrons_per_atom": 9.9, "centre_eV": -5.04, "lower_mark_eV": -5.2, "upper_mark_eV": -4.9}}, "states_at_the_fermi_level_per_eV_per_atom": 0.53, "mean_states_per_eV_per_atom_in_ranges_from_the_fermi_level": {"−1.5 to 0 eV": 0.45, "−0.3 to 0 eV": 0.46, "0 to 0.3 eV": 0.61, "0 to 1.5 eV": 0.85}, "shares_at_the_fermi_level_percent": {"Ca 3d": 49, "Pt 5d": 1, "Ag 4d": 1, "the rest": 49}, "states_at_the_fermi_level_per_eV_per_atom_of_its_element": {"Ca 3d": 0.42, "Pt 5d": 0.059, "Ag 4d": 0.021}}, "structure": {"cell": {"a": 7.977, "b": 12.698, "c": 4.532}, "sites": [["Ca", "2a", 0, 0, 0], ["Ca", "4g", 0.1555, 0.3004, 0], ["Ca", "4h", 0.1758, 0.5832, 0.5], ["Pt", "2c", 0, 0.5, 0], ["Ag", "4h", 0.0543, 0.8313, 0.5]], "relaxed_in": "r²SCAN", "starting_structure": "a calculated one from the Alexandria database"}, "ground_state": {"method": "r²SCAN", "program": "our DFT code", "energy_above_hull_meV_per_atom": 37, "magnetic_order": "none"}, "notes_on_the_results": {"notes": ["Within 1.5 eV of the Fermi level the density of states, per eV and atom and averaged over about 0.1 eV, is highest (1.30) at +1.35 eV. Within 1.5 eV of the Fermi level it is lowest (0.34) at the lower end of that range.", "The rest of the states lies in shells that aren't named, such as most elements' outer s, or in no orbital, as between the atoms. At the Fermi level it is so large that the named shells are a poor description. Most metals' empty p shells aren't projected on, so their neighbours' counts and shares take in part of that weight."]}, "run_times": {"this_property": ["Our DFT code, r²SCAN single point with density of states, 2 runs (16 atoms, 120 k-points, 810-point k-mesh for the density of states): 53 to 60 s each on 16 vCPUs (AMD EPYC).", "Of these, the runs added for the analysis of the shells (methods run: r²SCAN) used 14 vCPU-minutes.", "Of these, the runs added for the analysis of the Fermi level (methods run: r²SCAN) used 16 vCPU-minutes.", "A calculation may also rest on runs that weren't added for it."]}}